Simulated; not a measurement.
{"formula": "CuSn(BO3)2", "space_group": "P-1", "property": "band gap", "method": {"name": "HSE06, without phonons or spin–orbit coupling, but for the values that name the coupling", "program": "dft", "known_error": "In our tests on nine magnetic oxides of copper, HSE06's gap was always wider than the measured one, by 1.4 eV on average."}, "notes": ["Whether the gap is direct is judged in the zone of the magnetic cell, which is twice as large as the crystal's primitive cell and folds its bands.", "Excitations within a partly filled d shell can absorb light far below this gap.", "That is with the moments along c, and is only an estimate, since a magnet's band edges may be other states in the two methods.", "The remaining notes are on the crystal's structure and ground state.", "r²SCAN can choose the wrong magnetic order, or give one to a crystal that really has none."], "structure": {"cell": {"a": 4.659, "b": 4.694, "c": 5.507, "alpha": 88.98, "beta": 67.45, "gamma": 62.44}, "sites": [["Cu", "1a", 0, 0, 0], ["Sn", "1g", 0, 0.5, 0.5], ["B", "2i", 0.4774, 0.7758, 0.2542], ["O", "2i", 0.1989, 0.0619, 0.246], ["O", "2i", 0.2225, 0.2277, 0.7488], ["O", "2i", 0.4592, 0.4949, 0.2686]], "relaxed_in": "r²SCAN", "starting_structure": "a calculated one from the Alexandria database"}, "values": {"band_gap_eV": 4.01, "gap_type": "direct", "least_direct_gap_eV": 4.01, "band_gap_with_spin_orbit_eV": 4.0, "sizes_of_the_largest_moments_within_atomic_spheres_μB": {"Cu": 0.8}}, "ground_state": {"method": "r²SCAN", "program": "dft", "energy_above_hull_meV_per_atom": 47, "band_gap_eV": 1.36, "band_gap_with_spin_orbit_eV": 1.35, "magnetic_order": "antiferromagnetic"}, "notes_on_the_results": {"notes": ["The gap with spin–orbit coupling is HSE06's, less the 0.01 eV that the coupling takes from the gap in r²SCAN on this structure."]}, "run_times": {"this_property": ["HSE06 single point with band energies (20 atoms, 45 k-points, bands at 10 k-points, spin-polarised): 55 s on 16 vCPUs (AMD EPYC)."]}}